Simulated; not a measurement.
{"formula": "Sr2Au6SnSi", "space_group": "Pmmn", "property": "Mössbauer parameters", "of": {"nucleus": "119Sn"}, "method": {"name": "r²SCAN", "program": "dft", "known_error": "In our tests its isomer shifts missed 27 measured ones by 0.12 mm/s on average, and its splittings were typically a quarter off, and too large for tin(II)."}, "notes": ["The parameters are for atoms at rest. Velocities are for the γ ray of 23.87 keV. The splitting has the sign of eQVzz, for the excited level's tabulated quadrupole moment Q of −132 mb (Stone, IAEA, INDC(NDS)-0833, 2021).", "The isomer shift is against CaSnO₃ or SnO₂, from the density at the nucleus by a straight line that is fitted to the measured shifts of 27 sites. How well it ranks similar crystals hasn't been tested.", "Spin–orbit coupling is left out, which can move the gradients at and beside Au and Sn. In our tests it moved some heavy elements' by next to nothing, and Bi's in Bi₂Se₃ by over half."], "structure": {"origin_choice": 2, "cell": {"a": 7.017, "b": 9.274, "c": 7.271}, "sites": [["Sr", "4e", 0.25, 0.5207, 0.2276], ["Au", "4e", 0.25, 0.5042, 0.7155], ["Au", "4f", 0.0566, 0.25, 0.5466], ["Au", "4f", 0.5492, 0.25, 0.1184], ["Sn", "2a", 0.25, 0.25, 0.8978], ["Si", "2b", 0.25, 0.75, 0.5837]], "relaxed_in": "r²SCAN", "starting_structure": "a calculated one from the Alexandria database"}, "values": {"sites": {"Sn": {"isomer_shift_mm_per_s": 1.65, "quadrupole_splitting_mm_per_s": 0.42, "Vzz_1e21_V_per_m2": -4.83, "asymmetry": 0.59, "Vzz_axis": "along b"}}}, "ground_state": {"method": "r²SCAN", "program": "dft", "energy_above_hull_meV_per_atom": 44, "magnetic_order": "none"}, "notes_on_the_results": {"notes": ["By Löwdin's projections, Sn's valence shell holds 1.43 s and 3.18 p electrons, of which the p orbital along the axis of Vzz holds 1.10 electrons, and the two across it 1.04 each on average. These counts move charge from anions to cations, so they compare only between sites with like neighbours, and to about 0.03 electron. In our tests an imbalance of under 0.2 electron followed the gradient poorly. In a few test crystals an s electron was worth about +3.6 mm/s of shift, and a p electron −0.4."]}, "run_times": {"this_property": ["r²SCAN single point with electric field gradients, 2 runs (20 atoms): 36 s (200 k-points) and 39 s (420 k-points) on 16 vCPUs (Intel Xeon).", "r²SCAN single point (20 atoms, 200 k-points): 36 s on 16 vCPUs (Intel Xeon).", "Together these used 30 vCPU-minutes."]}}